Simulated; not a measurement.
{"formula": "Rb4MgCdPb2", "space_group": "C2/m", "property": "refractive index and optical absorption", "method": {"name": "r²SCAN with spin–orbit coupling, by independent particles, with the shift that would give HSE06's gap without the coupling, and without excitons, local fields or phonons", "program": "dft", "known_error": "In our tests it missed 15 measured gaps of compounds of Tl, Pb or Bi by 0.4 eV on average, mostly too low, and eight refractive indices were 4% too high."}, "notes": ["Each transition is smeared by 0.1 eV, which limits how well an onset is placed.", "The remaining notes are on the crystal's structure and ground state.", "Without spin–orbit coupling, the gap in r²SCAN of a compound of Pb, Bi or Po can be far wider than the real one, as it is in PbTe and Bi₂Te₃."], "structure": {"cell": {"a": 8.952, "b": 11.587, "c": 6.71, "beta": 89.97}, "sites": [["Rb", "8j", 0.1413, 0.3292, 0.2537], ["Mg", "2a", 0, 0, 0], ["Cd", "2c", 0, 0, 0.5], ["Pb", "4i", 0.2567, 0, 0.2473]], "relaxed_in": "r²SCAN", "starting_structure": "a calculated one from the Open Quantum Materials Database"}, "values": {"refractive_index_at_long_wavelengths": 3.64, "electronic_permittivity": 13.3, "refractive_index_at_589_nm": 2.72, "refractive_index_at_589_nm_by_polarisation": {"nearly perpendicular to the bc plane": 2.96, "at 8° from c": 3.15, "along b": 1.96}, "birefringence_at_long_wavelengths": 0.865, "birefringence_at_589_nm": 1.193, "abbe_number": null, "onset_of_direct_absorption_at_1_per_μm_eV": 0.58, "onset_above_band_gap_eV": 0.41, "onset_of_direct_absorption_at_10_per_μm_eV": 1.11, "direct_absorption_at_589_nm_per_μm": 58, "efficiency_of_an_ideal_solar_cell_0.5_μm_thick_by_direct_absorption_percent": 0.8}, "ground_state": {"method": "r²SCAN", "program": "dft", "energy_above_hull_meV_per_atom": 0, "magnetic_order": "none"}, "notes_on_the_results": {"notes": ["Every transition is moved up by 0.01 eV, which without the coupling would make the least direct gap 0.50 eV, as in HSE06. The coupling widens r²SCAN's least direct gap by 0.04 eV, to 0.53 eV, which the shift makes 0.54 eV. It narrows r²SCAN's band gap by 0.05 eV, and the same change turns the 0.23 eV in HSE06 into 0.17 eV.", "Some polarisation reaches 1 per μm at 0.54 eV, and at 0.69 eV all of them do, a spread of 0.15 eV. The first polarisation lies at 5° from c and the last at 3° from a, 81° apart.", "Up to 8 eV, the mean ε₂, smoothed by 0.1 eV, has peaks of 19 at 1.8 eV and 5.2 at 3.9 eV.", "Light of 589 nm lies above the direct gap, so the index there is the real part of a complex one, which we haven't tested and which can change fast with the wavelength. The mean index doesn't rise from 656 nm to 486, where it is 3.43 and 1.76, so it has no Abbe number.", "Sunlight (AM1.5G) offers 69.0 mA/cm² above the band gap of 0.17 eV, of which a film 500 nm thick on a mirror, with no reflection at its front, absorbs 63.6 by direct transitions. With only the radiative loss of a perfect absorber with that gap, a film's efficiency would be 0.8%.", "Without the coupling, by the same functional and shift, absorption would reach 1 per μm at 0.64 eV, which is 0.41 eV above its band gap of 0.23 eV; the spread between polarisations would be 0.25 eV; at 589 nm the absorption would be 71 per μm and the index 2.71; a film's efficiency would be 1.9%.", "The onsets share the error of HSE06's gap. In our tests on 27 semiconductors to which it gave under 1 eV, HSE06 missed the measured gap by 0.2 eV on average."]}, "run_times": {"this_property": ["r²SCAN single point, 2 runs (8 atoms): 7 s (24 k-points) and 12 s (144 k-points) on 4 vCPUs.", "HSE06 single point with band energies, 2 runs (8 atoms, 48 k-points): 18 s (bands at 6 k-points) and 21 s (bands at 5 k-points) on 16 vCPUs (AMD EPYC).", "r²SCAN+SOC single point with band energies (8 atoms, 48 k-points, with a search for the band edges over many further k-points): 11 s on 16 vCPUs (AMD EPYC).", "r²SCAN+SOC ground state and band symmetries (8 atoms, 4×4×4 k-mesh): 43 s on 16 vCPUs (AMD EPYC).", "r²SCAN+SOC single point with independent-particle optics (8 atoms, 128 k-points, 1,024-point k-mesh for the optics, 210 bands): 5.8 min on 16 vCPUs (AMD EPYC).", "r²SCAN single point with independent-particle optics (8 atoms, 128 k-points, 1,024-point k-mesh for the optics, 105 bands): 36 s on 16 vCPUs (AMD EPYC).", "r²SCAN single point with independent-particle optics (8 atoms, 96 k-points, 48-point k-mesh for the optics, 105 bands, k·p interpolation between the k-points): 78 s on 4 vCPUs (Intel Xeon).", "Together these used 2.2 vCPU-hours."]}}